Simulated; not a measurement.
{"formula": "Ca3Al2N4", "space_group": "C2/c", "property": "point defect", "of": {"defect": "N on Al's site"}, "method": {"name": "HSE06 supercell at one k-point, with the atoms held where r²SCAN left them after a search in PBEsol, and corrected for its size", "program": "VASP 6.6.1, with our DFT code for the band gap and the permittivities, and pydefect 0.10.1 for the correction", "known_error": "This sort of defect wasn't checked systematically, but donors' levels deeper than 0.1 eV were 0.3 eV from measured ones on average, and anion vacancies' 0.5 eV."}, "notes": ["Charges from +2 to −4 were calculated, in a supercell of 72 atoms whose images lie 9.9 Å apart. There, at one mean-value k-point, away from Γ, VASP relaxed 26 defect structures with PBEsol, and then, with r²SCAN, the best at each charge that the defect held. A relaxation stops, often at its first step in the second functional, once it is predicted to gain under 4 meV more in the first or 8 meV in the second, and that gain is counted. One that runs out of steps may have up to 50 meV left. The size correction (after Kumagai and Oba) uses a static permittivity of 15 to 20 by axis.", "Each charge's spin was chosen in PBEsol, at a k-point that splits degenerate levels, so a higher one may be the true one. Only the nearest neighbours are listed, so longer bonds may be left out.", "The remaining notes are on the crystal's structure and ground state.", "The gap in r²SCAN is typically 20 to 30% too narrow, by our tests."], "caution": "Some of these results are doubtful; see the notes after them.", "values": {"host_band_gap_eV": 3.75, "stable_charges": null, "transition_levels": [{"charges": "+2/+1", "above_valence_band_eV": 1.28, "below_conduction_band_eV": 2.46}, {"charges": "+1/0", "above_valence_band_eV": 1.47, "below_conduction_band_eV": 2.28}, {"charges": "0/-1", "above_valence_band_eV": 1.83, "below_conduction_band_eV": 1.92}, {"charges": "-1/-2", "above_valence_band_eV": 2.11, "below_conduction_band_eV": 1.64}, {"charges": "-2/-3", "above_valence_band_eV": null, "below_conduction_band_eV": null}, {"charges": "-3/-4", "above_valence_band_eV": null, "below_conduction_band_eV": null}]}, "structure": {"cell": {"a": 10.553, "b": 8.23, "c": 5.495, "beta": 92.14}, "sites": [["Ca", "4e", 0, 0.1014, 0.25], ["Ca", "8f", 0.1157, 0.362, 0.546], ["Al", "8f", 0.2047, 0.1187, 0.912], ["N", "8f", 0.1221, 0.319, 0.0194], ["N", "8f", 0.1632, 0.0734, 0.5817]], "relaxed_in": "r²SCAN", "starting_structure": "a measured one from the Crystallography Open Database"}, "ground_state": {"method": "r²SCAN", "program": "our DFT code", "energy_above_hull_meV_per_atom": 0, "magnetic_order": "none"}, "notes_on_the_results": {"notes": ["VASP then ran HSE06 on seven of the defect's structures and on the perfect cell, with the atoms held. Those are the states that were stable in r²SCAN or might become so, and the hybrid hasn't tested any other charge. The valence-band top is the perfect cell's highest level, moved by r²SCAN's step from its k-point to the true top, and the gap of 3.7 eV is HSE06's by our DFT code.", "The study in r²SCAN has these doubts. A separate search, for the crystal's doping limits, found this defect lower, with a formation energy at the valence-band top of 14.78 eV at a charge of −4. So which charges are stable isn't settled, nor is any level or energy that this undercuts. The hybrid ran only on its structures, so a level beside a charge of −3 and −4 isn't settled here either.", "As the Fermi level rises through the gap, the defect's charge seems to go from +2 to +1, then 0, then −1, then −2, then −3, then −4. (+2/+1) lies 1.28 eV above the valence-band top and 2.46 eV below the conduction-band bottom. (+1/0) lies 1.47 eV above the valence-band top and 2.28 eV below the conduction-band bottom. (0/−1) lies 1.83 eV above the valence-band top and 1.92 eV below the conduction-band bottom. (−1/−2) lies 2.11 eV above the valence-band top and 1.64 eV below the conduction-band bottom. (−2/−3) isn't settled, and came out 2.65 eV above the valence-band top and 1.10 eV below the conduction-band bottom. (−3/−4) isn't settled, and came out 3.22 eV above the valence-band top and 0.53 eV below the conduction-band bottom.", "Counting from the valence-band top, the study from r²SCAN's energies, in the same gap, has (+2/0) at 1.28 eV; (0/−1) at 1.87 eV; (−1/−2) at 1.95 eV; (−2/−3) at 2.67 eV; (−3/−4) at 3.21 eV. Not all of that study's levels are settled.", "At a charge of +2, it has 3 N at 1.37 Å, where Al had 4 N at 1.89 to 1.97 Å (of which 1 N is now 3.07 Å away), and lies 0.6 Å off the site. At a charge of +1, with one unpaired electron and 55% of the atoms' spin on one N, it has 3 N at 1.43 Å, where Al had 4 N at 1.89 to 1.97 Å (of which 1 N is now 3.09 Å away), and lies 0.6 Å off the site. At a charge of 0, it has 2 N at 1.36 Å, where Al had 4 N at 1.89 to 1.97 Å (of which 2 N are now 2.76 to 2.93 Å away), and lies 0.8 Å off the site. At a charge of −1, with one unpaired electron and 56% of the atoms' spin on one N, it has 2 N at 1.41 to 1.45 Å, where Al had 4 N at 1.89 to 1.97 Å (of which 2 N are now 2.93 to 2.95 Å away), and lies 0.9 Å off the site, and one Ca atom has moved 0.7 Å towards the defect's site. At a charge of −2, with two unpaired electrons and 78% of the atoms' spin on two N, it has 1 N at 1.30 Å, where Al had 4 N at 1.89 to 1.97 Å (of which 3 N are now 2.77 to 3.05 Å away), and lies 1.0 Å off the site.", "At a charge of 0, HSE06 leaves a force of 1.4 eV/Å, net of any in the perfect cell, on an atom, so that state might gain up to some tenths of an eV by relaxing.", "The charge +1 is stable by only 0.09 eV, which is within this method's error, so it may not be stable at all. HSE06 often makes so wide a gap too narrow, by a few tenths of an eV or, in the widest, by over 2 eV, so levels may lie further from one edge or both than is given, and one just inside the true gap may be missed.", "Another form of this crystal is 5 meV per atom lower, so this one may be unstable to a distortion that this supercell can't hold."]}, "run_times": {"this_property": ["Our DFT code, r²SCAN single point (18 atoms, 48 k-points): 7 s on 4 vCPUs (AMD EPYC).", "Our DFT code, HSE06 single point with band energies (18 atoms, 50 k-points, bands at 2 k-points): 86 s on 16 vCPUs (AMD EPYC).", "Our DFT code, r²SCAN single point with band energies (18 atoms, 90 k-points, bands at 4 k-points): 13 s on 4 vCPUs (AMD EPYC).", "Our DFT code, r²SCAN DFPT Γ-point phonons, permittivity and Born charges with their ground state (18 atoms, 72 k-points, further k-points of its own for the field's response): 33 s on 16 vCPUs (AMD EPYC).", "pydefect, finite-size charge corrections, 33 runs: 2 to 3 s each on 4 vCPUs, summing to 71 s.", "Its runs, timed or not, include those on the perfect crystal, and the semilocal search for the defect's structures."]}}